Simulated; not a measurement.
{"formula": "Ba2PtSn2", "space_group": "C2/m", "property": "relaxed structure and formation energy", "method": {"name": "r²SCAN", "program": "our DFT code", "known_error": "On alloys and other crystals with few anions or none in our tests, it missed measured formation enthalpies by 0.05 eV per atom and volumes by 1.5% on average. Its competing phases and elements may have used any of our builds. Put on one zero, their energies agreed within 0.13 meV per atom in nine of ten, but about one magnetic run in fifty ended in another state."}, "notes": ["A learned potential took the relaxation's first steps, and DFT finished it. No distortion of lower symmetry was looked for, except any that an order of spins or orbitals brings, so the crystal may be unstable against one.", "The values with spin–orbit coupling rest on a further run, with no atom moved. All the others leave it out. In our tests on six compounds, our DFT code and VASP differed by 0.01 eV per atom on average in the coupling's effect on the formation energy.", "The hull is built from a list of measured and predicted phases of these elements, in the same method. Most of those were relaxed by a learned potential and then loosely by DFT, which in a few left the potential's cell as it was.", "In our tests the cohesive energies of 22 transition metals missed by 0.4 eV per atom on average, and a compound carries its elements' errors in proportion.", "The states at the Fermi level are averaged over about 0.1 eV.", "A label such as Ba1 counts that element's sites, in the structure's order.", "The formation energy is relative to bcc Ba, fcc Pt and grey Sn.", "Our list of phases has no other structure of this formula, so none was compared.", "r²SCAN puts grey tin, the reference for Sn, about 0.1 eV per atom too far below white tin, the metal (against the real difference in Mehl et al., arXiv:2010.07168). So a metal's formation energy can be about 0.1 eV too high for each Sn atom, as our fit to measured intermetallics also finds, with a wide scatter. That changes its energy above the hull only where elemental Sn is a competing phase."], "values": {"formation_energy_eV_per_atom": -0.828, "energy_above_hull_meV_per_atom": 88, "cohesive_energy_eV_per_atom": 4.08, "band_gap_eV": 0.0, "states_at_fermi_level_per_eV_per_atom": 0.51, "unenhanced_sommerfeld_coefficient_mJ_per_K2_per_mol_of_atoms": 1.2, "density_g_per_cm3": 7.24, "volume_Å3_per_atom": 32.44, "magnetic_order": "none", "formation_energy_with_spin_orbit_eV_per_atom": -0.816, "band_gap_with_spin_orbit_eV": 0.0, "states_at_fermi_level_with_spin_orbit_per_eV_per_atom": 0.51, "dimensions_of_bonding": 3, "is_polar": false, "nearest_neighbours_Å": {"Pt–Sn": 2.73, "Ba–Sn": 3.47}, "neighbours": {"Ba1": "7 Sn at 3.55 to 3.86 Å, 3 Pt (2 at 3.55 and 1 at 3.57 Å) and 3 Ba (1 at 3.78 and 2 at 4.26 Å)", "Ba2": "6 Sn at 3.47 to 3.69 Å, 2 Pt at 3.56 Å and 6 Ba at 4.26 to 4.40 Å", "Pt": "4 Sn (1 at 2.73, 1 at 2.75 and 2 at 2.76 Å) and 5 Ba (2 at 3.55, 2 at 3.56 and 1 at 3.57 Å)", "Sn1": "3 Pt (1 at 2.73 and 2 at 2.76 Å), 2 Sn at 3.33 Å and 6 Ba (2 at 3.55, 2 at 3.77 and 2 at 3.86 Å)", "Sn2": "1 Pt at 2.75 Å, 1 Sn at 3.00 Å (Pt–Sn–Sn 118°) and 7 Ba at 3.47 to 3.69 Å"}, "lowest_mixture_of_other_formulas": [{"formula": "BaPtSn", "space_group": "P2_13", "share_of_atoms": 0.6, "formation_energy_eV_per_atom": -0.963, "structure_is_by_analogy": true}, {"formula": "BaSn", "space_group": "Cmcm", "share_of_atoms": 0.4, "formation_energy_eV_per_atom": -0.846, "structure_is_from": "the Materials Project"}], "energy_above_that_mixture_meV_per_atom": 88}, "structure": {"cell": {"a": 12.371, "b": 4.812, "c": 12.018, "beta": 114.91}, "sites": [["Ba", "4i", 0.0152, 0, 0.1634], ["Ba", "4i", 0.1883, 0, 0.6123], ["Pt", "4i", 0.3054, 0, 0.1666], ["Sn", "4i", 0.2986, 0, 0.9367], ["Sn", "4i", 0.4892, 0, 0.6196]], "relaxed_in": "r²SCAN", "before_relaxation": {"source": "a calculated one from the Alexandria database", "space_group": "C2/m", "cell": {"a": 12.558, "b": 4.82, "c": 12.102, "beta": 116}, "sites": [["Ba", "4i", 0.0093, 0, 0.1629], ["Ba", "4i", 0.1895, 0, 0.613], ["Pt", "4i", 0.2995, 0, 0.1656], ["Sn", "4i", 0.3053, 0, 0.9389], ["Sn", "4i", 0.4893, 0, 0.6201]]}}, "notes_on_the_results": {"notes": ["No moments survive from a start with parallel spins."]}, "run_times": {"relaxation_and_ground_state": ["The learned potential PET-MAD, first guess at the structure, which DFT may not use (10 atoms): 15 s on 4 vCPUs (AMD EPYC).", "Our DFT code, r²SCAN single point, 2 runs (10 atoms): 8 s (120 k-points, light settings) and 11 s (30 k-points, spin-polarised) on 4 vCPUs (AMD EPYC).", "Our DFT code, r²SCAN single point, 2 runs (10 atoms): 6 s (120 k-points, spin-polarised, light settings) and 14 s (288 k-points) on 16 vCPUs.", "Our DFT code, r²SCAN relaxation (10 atoms, 135 k-points, 7 steps): 20 s on 16 vCPUs (Intel Xeon).", "Our DFT code, r²SCAN single point with band energies (10 atoms, 128 k-points, bands at 218 k-points): 34 s on 16 vCPUs (Intel Xeon).", "Our DFT code, r²SCAN single point with density of states (10 atoms, 64 k-points, 512-point k-mesh for the density of states): 35 s on 16 vCPUs (Intel Xeon).", "Our DFT code, r²SCAN+SOC single point with density of states (10 atoms, 64 k-points, 512-point k-mesh for the density of states): 27 s on 16 vCPUs (AMD EPYC).", "Together these used 39 vCPU-minutes."]}}